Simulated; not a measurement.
{"formula": "CaYPt2Ga4", "space_group": "Amm2", "property": "orbital make-up of the electronic states", "method": {"name": "r²SCAN, with Löwdin's projections of the states", "program": "our DFT code", "known_error": "In our tests on 61 crystals, our DFT code and VASP agreed within 0.05 eV on a centre and 1 point on a share nine times in ten, but another choice of orbitals often changes a share by 10 to 60% of itself, and typically moves a centre by 0.1 eV, or by 0.3 for an early metal's d and 0.7 for a metal's p."}, "notes": ["Our DFT code projects the states on free atoms' orbitals, made orthogonal by Löwdin's method, and our own script averages over energy, so counts and shares are approximate.", "A shell's centre is the mean energy of the middle 80% of its filled states, over all its element's atoms, and its marks are the means around their 10% and 90% points. Its count includes its share of the bonds, so a formally empty shell has one too.", "Energies are from the Fermi level, and states are counted down to −12 eV, or −17 for Y 4d, Ga 4s and Ga 4p. A shell may have gaps between its marks, so its centre is a mean and needn't be a level. Weight in a distant band can pull a mark far out, and the centre too.", "Densities of states are of both spins, and are converged to about 5%, except beside narrow peaks and in dips. Those at the Fermi level are averaged over about 0.1 eV, so beside a steep edge they take in its tail.", "The rest of the states lies in shells that aren't named, such as most elements' outer s, or in no orbital, as between the atoms. Most metals' empty p shells aren't projected on, so their neighbours' counts and shares take in part of that weight.", "The empty d shell of Ca is projected on for the shares, and not for the counts.", "The d shells of Ca and Y are wide enough to take in part of the neighbours' states, so their weight in the filled states and at the Fermi level can be too high.", "These states are calculated without spin–orbit coupling, which would split Pt 5d."], "structure": {"cell": {"a": 6.723, "b": 4.33, "c": 10.204}, "sites": [["Ca", "2a", 0, 0, 0], ["Y", "2b", 0.5, 0, 0.162], ["Pt", "2a", 0, 0, 0.2858], ["Pt", "2b", 0.5, 0, 0.8752], ["Ga", "4c", 0.1955, 0, 0.7161], ["Ga", "4c", 0.3051, 0, 0.4463]], "relaxed_in": "r²SCAN", "starting_structure": "a calculated one from the Open Quantum Materials Database"}, "values": {"filled_shells": {"Y 4d": {"electrons_per_atom": 2.1, "centre_eV": -2.72, "lower_mark_eV": -7.1, "upper_mark_eV": -0.3}, "Pt 5d": {"electrons_per_atom": 9.0, "centre_eV": -3.64, "lower_mark_eV": -5.2, "upper_mark_eV": -2.1}, "Ga 4s": {"electrons_per_atom": 1.2, "centre_eV": -6.62, "lower_mark_eV": -9.2, "upper_mark_eV": -1.8}, "Ga 4p": {"electrons_per_atom": 2.3, "centre_eV": -3.07, "lower_mark_eV": -7.2, "upper_mark_eV": -0.5}}, "states_at_the_fermi_level_per_eV_per_atom": 0.4, "mean_states_per_eV_per_atom_in_ranges_from_the_fermi_level": {"−1.5 to 0 eV": 0.49, "−0.3 to 0 eV": 0.48, "0 to 0.3 eV": 0.35, "0 to 1.5 eV": 0.27}, "shares_at_the_fermi_level_percent": {"Ga 4p": 43, "Y 4d": 21, "Pt 5d": 13, "Ca 3d": 10, "Ga 4s": 5, "the rest": 7}, "states_at_the_fermi_level_per_eV_per_atom_of_its_element": {"Ca 3d": 0.33, "Y 4d": 0.68, "Pt 5d": 0.21, "Ga 4s": 0.041, "Ga 4p": 0.35}}, "ground_state": {"method": "r²SCAN", "program": "our DFT code", "energy_above_hull_meV_per_atom": 8, "magnetic_order": "none"}, "notes_on_the_results": {"notes": ["Within 1.5 eV of the Fermi level the density of states, per eV and atom and averaged over about 0.1 eV, is highest (0.64) at −1.05 eV. It stays above half of that from −1.38 to +0.28 eV. Within 1.5 eV of the Fermi level it is lowest (0.18) at +1.20 eV."]}, "run_times": {"this_property": ["Our DFT code, r²SCAN single point with density of states, 2 runs (8 atoms, 486 k-points, 2,890-point k-mesh for the density of states): 49 s each on 16 vCPUs (AMD EPYC).", "Of these, the runs added for the analysis of the shells (methods run: r²SCAN) used 13 vCPU-minutes.", "Of these, the runs added for the analysis of the Fermi level (methods run: r²SCAN) used 13 vCPU-minutes.", "A calculation may also rest on runs that weren't added for it."]}}